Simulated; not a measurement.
{"formula": "Fe5IrPt4", "space_group": "Pmmm", "property": "plasma frequency and Fermi velocity", "method": {"name": "r²SCAN", "program": "The DFT code and BoltzTraP2 26.3.1", "known_error": "In our tests on 28 metals, its plasma frequencies missed the measured ones by 13% in the median and were mostly too high, most of all in the magnets Fe and FeSn, at 1.7 and 2.6 times the measured."}, "notes": ["BoltzTraP2 interpolated the bands from 388 irreducible k-points. The sums over the Fermi surface are at 300 K, without spin–orbit coupling. The plasma frequency is Drude's, unscreened. All electrons are taken to have one mean free path λ, which isn't calculated. Correlations that make electrons heavier are left out.", "These are the figures of the magnetic order that is given, and can change much with that order.", "The remaining notes are on the crystal's structure and ground state.", "r²SCAN puts the magnetic metals Cr, Fe and Co too low in energy beside many of their compounds, so one that has been made can seem unstable, most of all where that element is among its competing phases.", "r²SCAN can give a metal moments that are too large, or that the real one lacks, and can choose the wrong order."], "values": {"plasma_frequency_eV": 3.22, "rms_fermi_velocity_1e5_m_per_s": 3.73, "resistivity_times_mean_free_path_1e-16_ohm_m2": 19.0, "lowest_plasma_frequency_eV": 2.38, "highest_plasma_frequency_eV": 4.35, "resistivity_times_mean_free_path_along_best_axis_1e-16_ohm_m2": 10.7, "resistivity_times_mean_free_path_along_worst_axis_1e-16_ohm_m2": 36.6}, "structure": {"cell": {"a": 2.779, "b": 3.572, "c": 13.903}, "sites": [["Fe", "1a", 0, 0, 0], ["Fe", "2q", 0, 0, 0.2018], ["Fe", "2q", 0, 0, 0.4048], ["Ir", "1h", 0.5, 0.5, 0.5], ["Pt", "2t", 0.5, 0.5, 0.1004], ["Pt", "2t", 0.5, 0.5, 0.301]], "relaxed_in": "r²SCAN", "starting_structure": "a calculated one from the Alexandria database"}, "ground_state": {"method": "r²SCAN", "program": "dft", "energy_above_hull_meV_per_atom": 12, "magnetic_order": "antiferromagnetic"}, "notes_on_the_results": {"notes": ["The plasma frequency is 4.35 eV along b, 2.57 along a and 2.38 along c, with a root mean square of 3.22. On their own k-mesh, these sums have 0.39 states per eV and atom at the Fermi level.", "The resistivity times λ is 10.7 × 10⁻¹⁶ Ω m² along b, 27.0 along a and 36.6 along c, with a harmonic mean of 19.0."]}, "run_times": {"this_property": ["r²SCAN single point with band energies, 8 runs (20 atoms, 320 k-points, spin-polarised): from 41 s (bands at 60 k-points) to 84 s (bands at 160 k-points) on 16 vCPUs (AMD EPYC), summing to 9.3 min.", "BoltzTraP2, band interpolation and Boltzmann transport, 3 runs (20 atoms, 26 bands): from 5 s (60 irreducible k-points) to 7 s (388 irreducible k-points) on 4 vCPUs (Intel Xeon), summing to 19 s.", "Together these used 2.5 vCPU-hours."]}}